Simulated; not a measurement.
{"formula": "Cs3MnF5", "space_group": "I4/mcm", "property": "Bader charges", "method": {"name": "r²SCAN+U (U = 1.7 eV on Mn), with Bader's analysis of the density", "program": "our DFT code", "known_error": "In our tests on over 100 crystals, our DFT code's and VASP's mean charges of an element differed by 0.01 e in the median, and by about 0.3 e at most, in perchlorates, where our DFT code's match a calculation with all the electrons."}, "notes": ["A Bader charge is not an oxidation state: in a salt it's usually smaller, and in an alloy it also counts how the atoms share the space.", "Our own script averages the atoms' charges, and gives any maximum of the density on a bond between two like atoms of a non-metal or metalloid to those atoms.", "The remaining notes are on the crystal's structure and ground state.", "In our tests on five chlorides and bromides, the gap in r²SCAN with a U was up to 1.5 eV too narrow. We have tested no fluoride, whose gap may be several eV too narrow.", "r²SCAN+U can choose the wrong magnetic order, or give one to a crystal that really has none."], "caution": "The crystal's structure or ground state is in some doubt; see the notes after the results.", "structure": {"cell": {"a": 7.955, "c": 12.97}, "sites": [["Cs", "4a", 0, 0, 0.25], ["Cs", "8h", 0.1751, 0.6751, 0], ["Mn", "4b", 0, 0.5, 0.25], ["F", "4c", 0, 0, 0], ["F", "16l", 0.1393, 0.6393, 0.343]], "relaxed_in": "r²SCAN+U (U = 1.7 eV on Mn)", "starting_structure": "a calculated one from the Alexandria database"}, "values": {"mean_charges_e": {"Cs": 0.91, "Mn": 1.55, "F": -0.85}, "mean_basin_volumes_Å3": {"Cs": 34.5, "Mn": 13.0, "F": 17.7}}, "ground_state": {"method": "r²SCAN+U", "program": "our DFT code", "energy_above_hull_meV_per_atom": 63, "magnetic_order": "antiferromagnetic", "kind_of_order_is_decided_in_this_method": false}, "notes_on_the_results": {"notes": ["The remaining notes are on the crystal's structure and ground state.", "The magnetic order is undecided, since the lowest states are too close to rank with confidence.", "The gap depends on the order: in r²SCAN+U and on the same k-points, another state, with a net moment of 5.0 μB per formula unit, has a gap that is 0.22 eV narrower."]}, "run_times": {"this_property": ["Our DFT code, r²SCAN+U single point with Bader charges (18 atoms, 5×5×5 k-mesh, spin-polarised): 46 s on 16 vCPUs (Intel Xeon)."]}}